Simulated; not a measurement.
{"formula": "Ba3Al11", "space_group": "Immm", "property": "plasma frequency and Fermi velocity", "method": {"name": "r²SCAN", "program": "The DFT code and BoltzTraP2 26.3.1", "known_error": "In our tests on 28 metals, its plasma frequencies missed the measured ones by 13% in the median and were mostly too high, most of all in the magnets Fe and FeSn, at 1.7 and 2.6 times the measured."}, "notes": ["BoltzTraP2 interpolated the bands from 2022 irreducible k-points. The sums over the Fermi surface are at 300 K, without spin–orbit coupling. The plasma frequency is Drude's, unscreened. All electrons are taken to have one mean free path λ, which isn't calculated. Correlations that make electrons heavier are left out."], "structure": {"cell": {"a": 4.631, "b": 10.488, "c": 13.608}, "sites": [["Ba", "2a", 0, 0, 0], ["Ba", "4i", 0, 0, 0.3096], ["Al", "2d", 0.5, 0, 0.5], ["Al", "4h", 0, 0.2111, 0.5], ["Al", "8l", 0, 0.2758, 0.1402], ["Al", "8l", 0, 0.3626, 0.3387]], "relaxed_in": "r²SCAN", "starting_structure": "a calculated one from the Alexandria database"}, "values": {"plasma_frequency_eV": 3.68, "rms_fermi_velocity_1e5_m_per_s": 5.45, "resistivity_times_mean_free_path_1e-16_ohm_m2": 21.4, "lowest_plasma_frequency_eV": 3.19, "highest_plasma_frequency_eV": 4.27, "resistivity_times_mean_free_path_along_best_axis_1e-16_ohm_m2": 17.7, "resistivity_times_mean_free_path_along_worst_axis_1e-16_ohm_m2": 25.6}, "ground_state": {"method": "r²SCAN", "program": "dft", "energy_above_hull_meV_per_atom": 127, "magnetic_order": "none"}, "notes_on_the_results": {"notes": ["The plasma frequency is 4.27 eV along c, 3.51 along a and 3.19 along b, with a root mean square of 3.68. On their own k-mesh, these sums have 0.41 states per eV and atom at the Fermi level.", "The resistivity times λ is 17.7 × 10⁻¹⁶ Ω m² along c, 22.3 along a and 25.6 along b, with a harmonic mean of 21.4."]}, "run_times": {"this_property": ["r²SCAN single point with band energies, 9 runs (14 atoms, 135 k-points): from 9 s (bands at 54 k-points) to 84 s (bands at 2,022 k-points) on 16 vCPUs, summing to 3.4 min.", "BoltzTraP2, band interpolation and Boltzmann transport, 5 runs (14 atoms, 6 bands): from 2 s (54 irreducible k-points) to 21 s (2,022 irreducible k-points) on 4 vCPUs (Intel Xeon), summing to 36 s.", "Together these used 57 vCPU-minutes."]}}